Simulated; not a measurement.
{"formula": "Au4InBiSb2", "space_group": "I4/mmm", "property": "orbital make-up of the electronic states", "method": {"name": "r²SCAN, with Löwdin's projections of the states", "program": "our DFT code", "known_error": "In our tests on 61 crystals, our DFT code and VASP agreed within 0.05 eV on a centre and 1 point on a share nine times in ten, but another choice of orbitals often changes a share by 10 to 60% of itself, and typically moves a centre by 0.1 eV, or by 0.3 for an early metal's d and 0.7 for a metal's p."}, "notes": ["Our DFT code projects the states on free atoms' orbitals, made orthogonal by Löwdin's method, and our own script averages over energy, so counts and shares are approximate.", "A shell's centre is the mean energy of the middle 80% of its filled states, over all its element's atoms, and its marks are the means around their 10% and 90% points. Its count includes its share of the bonds, so a formally empty shell has one too.", "Energies are from the Fermi level, and states are counted down to −12 eV, or −17 for In 5s, In 5p, Bi 6s, Bi 6p, Sb 5s and Sb 5p. A shell may have gaps between its marks, so its centre is a mean and needn't be a level. Weight in a distant band can pull a mark far out, and the centre too.", "Densities of states are of both spins, and are converged to about 5%, except beside narrow peaks and in dips. Those at the Fermi level are averaged over about 0.1 eV, so beside a steep edge they take in its tail.", "The rest of the states lies in shells that aren't named, such as most elements' outer s, or in no orbital, as between the atoms. Most metals' empty p shells aren't projected on, so their neighbours' counts and shares take in part of that weight.", "These states are calculated without spin–orbit coupling, which would split Au 5d, Bi 6p, In 5p and Sb 5p."], "structure": {"cell": {"a": 5.745, "c": 11.462}, "sites": [["Au", "4c", 0, 0.5, 0], ["Au", "4e", 0, 0, 0.2424], ["In", "2a", 0, 0, 0], ["Bi", "2b", 0, 0, 0.5], ["Sb", "4d", 0, 0.5, 0.25]], "relaxed_in": "r²SCAN", "starting_structure": "a calculated one from the Alexandria database"}, "values": {"filled_shells": {"Au 5d": {"electrons_per_atom": 9.6, "centre_eV": -4.72, "lower_mark_eV": -5.7, "upper_mark_eV": -3.6}, "In 5s": {"electrons_per_atom": 1.6, "centre_eV": -5.05, "lower_mark_eV": -7.4, "upper_mark_eV": -0.8}, "In 5p": {"electrons_per_atom": 1.9, "centre_eV": -3.72, "lower_mark_eV": null, "upper_mark_eV": -0.5}, "Bi 6s": {"electrons_per_atom": 1.9, "centre_eV": -11.01, "lower_mark_eV": -12.1, "upper_mark_eV": -4.0}, "Bi 6p": {"electrons_per_atom": 3.2, "centre_eV": -3.26, "lower_mark_eV": -6.3, "upper_mark_eV": -0.4}, "Sb 5s": {"electrons_per_atom": 1.8, "centre_eV": -9.21, "lower_mark_eV": -10.7, "upper_mark_eV": -2.7}, "Sb 5p": {"electrons_per_atom": 3.4, "centre_eV": -3.33, "lower_mark_eV": -6.2, "upper_mark_eV": -0.5}}, "states_at_the_fermi_level_per_eV_per_atom": 0.45, "mean_states_per_eV_per_atom_in_ranges_from_the_fermi_level": {"−1.5 to 0 eV": 0.45, "−0.3 to 0 eV": 0.48, "0 to 0.3 eV": 0.39, "0 to 1.5 eV": 0.4}, "shares_at_the_fermi_level_percent": {"Sb 5p": 38, "Bi 6p": 20, "Au 5d": 13, "In 5p": 10, "In 5s": 4, "Sb 5s": 2, "Bi 6s": 1, "the rest": 12}, "states_at_the_fermi_level_per_eV_per_atom_of_its_element": {"Au 5d": 0.12, "In 5s": 0.15, "In 5p": 0.35, "Bi 6s": 0.035, "Bi 6p": 0.7, "Sb 5s": 0.043, "Sb 5p": 0.67}}, "ground_state": {"method": "r²SCAN", "program": "our DFT code", "energy_above_hull_meV_per_atom": 39, "magnetic_order": "none"}, "notes_on_the_results": {"notes": ["Part of In 5p lies far down, among the s bands, which pull its lower mark down to −8.2 eV, so that isn't given as a value.", "Within 1.5 eV of the Fermi level the density of states, per eV and atom and averaged over about 0.1 eV, is highest (0.49) at −0.25 eV. Within 1.5 eV of the Fermi level it is lowest (0.37) at −1.40 eV."]}, "run_times": {"this_property": ["Our DFT code, r²SCAN single point with density of states (8 atoms, 7×7×7 k-mesh, 13×13×13 k-mesh for the density of states): 19 s on 16 vCPUs (AMD EPYC)."]}}